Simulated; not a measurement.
{"formula": "Y2O3", "space_group": "Ia-3", "property": "relaxed structure and ground state", "method": {"name": "r²SCAN+D4", "program": "dft", "in_general": "The crystal is relaxed with density functional theory in a plane-wave PAW code, using r²SCAN+D4, with spin. That is r²SCAN, a meta-GGA functional, with the D4 correction for dispersion forces. DFT starts from a learned potential's guess (PET-MAD or PET-OMat) where that lies near the starting structure, and from the starting structure too where the guess goes far. A few collinear magnetic orders are tried wherever a moment survives, and the relaxation keeps the starting symmetry unless such an order lowers it. All this is at 0 K, for perfectly ordered crystals, without zero-point energy, spin–orbit coupling or a Hubbard U. D4 adds an attraction between pairs of atoms, whose strength goes by their elements, their numbers of neighbours and their estimated charges, and a term for triples. For many elements the pairs' strength can change abruptly with the number of neighbours, which put steps of up to 40 meV per atom in the energies of their measured crystals as we scaled the cells. Such steps turned up with Be, Na, Mg, K, Ca, Cr, Mn, Fe, Co, Ni, Rb, Sr, Tc, Ru, Pd, In, Sn, Cs, Ba, Eu, Re, Os, Tl and Pb, though seldom with some of them. Smaller ones, of up to about 7 meV per atom, also turned up with some of the other elements, most often Mo and W."}, "values": {"volume_Å3_per_atom": 14.84, "density_g_per_cm3": 5.05, "formation_energy_eV_per_atom": -3.921, "band_gap_eV": 4.69, "least_direct_gap_eV": 4.73, "magnetic_order": "none"}, "structure": {"cell": {"a": 10.589}, "sites": [["Y", "8a", 0, 0, 0], ["Y", "24d", 0.2825, 0, 0.25], ["O", "48e", 0.0983, 0.1409, 0.6298]], "relaxed_in": "r²SCAN+D4", "starting_structure": "a measured one from the Crystallography Open Database", "before_relaxation": {"space_group": "Ia-3", "cell": {"a": 10.604}, "sites": [["Y", "8a", 0, 0, 0], ["Y", "24d", 0.2824, 0, 0.25], ["O", "48e", 0.0985, 0.1405, 0.6306]]}}, "measured": ["Measured at 295 K: a = 10.604 Å (Ferreira et al., Journal of Synchrotron Radiation, 2005; COD 1513300). The relaxed volume is 0.4% smaller. In the measured cell, the relaxed fractional coordinates put every atom within 0.01 Å of its measured place."], "notes_on_the_results": {"notes": ["Relaxed Y₂O₃: space group Ia-3, 40 atoms in the primitive cell, 14.84 Å³ per atom, 5.05 g/cm³", "Neighbours: Y1 has 6 O at 2.28 Å [YO₆ octahedron, angles 80 to 100°]. Y2 has 6 O (2 at 2.24, 2 at 2.26 and 2 at 2.33 Å). O has 4 Y at 2.24 to 2.33 Å. The shortest Y–Y distance is 3.51 Å.", "Formation energy: −3.921 eV per atom, from hcp Y (space group P6_3/mmc, ferromagnetic in r²SCAN+D4, unlike the real metal; the moments lower it by about 40 meV per atom) and O₂ molecules.", "Magnetism: no moments survive from a start with parallel spins.", "Band gap (r²SCAN+D4): 4.69 eV, indirect, from a point near k = (0.53, 0, 0) to Γ. The least direct gap is 4.73 eV, at Γ. Here k is in the reciprocal axes of the conventional cell."]}, "run_times": {"this_calculation": ["The learned potential PET-MAD, first guess at the structure, which DFT may not use (40 atoms): 13 s on 4 vCPUs (AMD EPYC).", "r²SCAN+D4 single point, 2 runs (40 atoms): 10 s (4×4×4 k-mesh) and 18 s (3×3×3 k-mesh, spin-polarised) on 16 vCPUs.", "r²SCAN+D4 relaxation (40 atoms, 3×3×3 k-mesh, 4 steps): 29 s on 16 vCPUs (AMD EPYC).", "r²SCAN+D4 single point with band energies, 2 runs (40 atoms, 3×3×3 k-mesh): 10 s (bands at 12 k-points) and 31 s (bands at 26 k-points) on 16 vCPUs.", "Together these used 27 vCPU-minutes."]}}